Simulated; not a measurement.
{"formula": "Na3RhH6", "space_group": "Pnma", "property": "relaxed structure and formation energy", "method": {"name": "r²SCAN", "program": "dft", "known_error": "On compounds other than oxides and halides in our tests, it missed measured formation enthalpies by 0.06 eV per atom and volumes by 1.6% on average. Its competing phases and elements may have used any of our builds. Put on one zero, their energies agreed within 0.13 meV per atom in nine of ten, but about one magnetic run in fifty ended in another state."}, "notes": ["A learned potential took the relaxation's first steps, and DFT finished it. No distortion of lower symmetry was looked for, except any that an order of spins or orbitals brings, so the crystal may be unstable against one.", "The hull is built from a list of measured and predicted phases of these elements, in the same method. Most of those were relaxed by a learned potential and then loosely by DFT, which in a few left the potential's cell as it was.", "In our tests the cohesive energies of 22 transition metals missed by 0.4 eV per atom on average, and a compound carries its elements' errors in proportion.", "The formation energy leaves out zero-point energy, which matters with so much hydrogen.", "A label such as Na1 counts that element's sites, in the structure's order.", "The formation energy is relative to bcc Na, fcc Rh and H₂ molecules.", "Our list of phases has no other structure of this formula, so none was compared.", "The gap in r²SCAN is typically 20 to 30% too narrow, by our tests."], "structure": {"cell": {"a": 9.262, "b": 5.199, "c": 9.531}, "sites": [["Na", "4c", 0.0448, 0.25, 0.1272], ["Na", "4c", 0.2183, 0.25, 0.7505], ["Na", "4c", 0.397, 0.25, 0.0326], ["Rh", "4c", 0.2215, 0.25, 0.3996], ["H", "4c", 0.1263, 0.25, 0.545], ["H", "4c", 0.3118, 0.25, 0.25], ["H", "8d", 0.1093, 0.0308, 0.3372], ["H", "8d", 0.1694, 0.5225, 0.9635]], "relaxed_in": "r²SCAN", "before_relaxation": {"source": "a calculated one from the Materials Project", "space_group": "Pnma", "cell": {"a": 9.256, "b": 5.187, "c": 9.495}, "sites": [["Na", "4c", 0.0443, 0.25, 0.1272], ["Na", "4c", 0.2198, 0.25, 0.7504], ["Na", "4c", 0.3974, 0.25, 0.0339], ["Rh", "4c", 0.2218, 0.25, 0.4005], ["H", "4c", 0.1256, 0.25, 0.546], ["H", "4c", 0.313, 0.25, 0.2509], ["H", "8d", 0.1096, 0.0304, 0.3375], ["H", "8d", 0.1695, 0.5218, 0.965]]}}, "values": {"formation_energy_eV_per_atom": -0.415, "energy_above_hull_meV_per_atom": 0, "cohesive_energy_eV_per_atom": 2.68, "band_gap_eV": 3.48, "gap_is_direct": true, "least_direct_gap_eV": 3.48, "density_g_per_cm3": 2.58, "volume_Å3_per_atom": 11.47, "magnetic_order": "none", "dimensions_of_bonding": 3, "is_polar": false, "nearest_neighbours_Å": {"Rh–H": 1.64, "Na–H": 2.14}, "neighbours": {"Na1": "8 H at 2.38 to 2.74 Å", "Na2": "7 H at 2.14 to 2.61 Å", "Na3": "10 H at 2.22 to 2.62 Å", "Rh": "6 H (1 at 1.64, 3 at 1.65 and 2 at 1.67 Å) [RhH₆ octahedron]", "H1": "1 Rh at 1.64 Å and 4 Na (1 at 2.14, 1 at 2.25 and 2 at 2.61 Å)", "H2": "1 Rh at 1.65 Å and 5 Na at 2.22 to 2.74 Å", "H3 and H4": "1 Rh at 1.65 to 1.67 Å and 4 Na at 2.32 to 2.62 Å"}, "shortest_distances_of_other_pairs_Å": {"Na–Rh": 3.01, "Na–Na": 3.16}, "lowest_mixture_of_other_formulas": [{"formula": "NaRhH3", "space_group": "Pm-3m", "share_of_atoms": 0.5, "formation_energy_eV_per_atom": -0.335, "structure_is_from": "Alexandria"}, {"formula": "NaH", "space_group": "Fm-3m", "share_of_atoms": 0.4, "formation_energy_eV_per_atom": -0.288, "structure_is_from": "the Materials Project"}, {"formula": "H2", "share_of_atoms": 0.1}], "energy_above_that_mixture_meV_per_atom": -132}, "notes_on_the_results": {"notes": ["Through its 8 H, Na1 shares faces with 2 Na and 2 Rh, edges with 7 Na, and corners with 6 Na and 2 Rh. Through its 7 H, Na2 shares faces with 1 Na and 2 Rh, edges with 7 Na, and corners with 5 Na and 1 Rh. Through its 10 H, Na3 shares faces with 5 Na and 3 Rh, edges with 2 Na, and corners with 9 Na and 1 Rh. Through its 6 H, Rh shares faces with 7 Na, and corners with 4 Na.", "The relaxed crystal is itself among the listed phases, one from the Materials Project, and the Materials Project or the COD lists a sample in its space group.", "No moments survive from a start with parallel spins.", "The band gap is direct, at a point near k = (0.04, 0.44, 0.04). Here k is in the reciprocal axes of the conventional cell."]}, "run_times": {"relaxation_and_ground_state": ["The learned potential PET-MAD, first guess at the structure, which DFT may not use (40 atoms): 11 s on 4 vCPUs (AMD EPYC).", "r²SCAN single point, 2 runs (40 atoms): 11 s (90 k-points) and 13 s (24 k-points, spin-polarised) on 16 vCPUs (AMD EPYC).", "r²SCAN relaxation (40 atoms, 24 k-points, 5 steps): 9 s on 16 vCPUs (AMD EPYC).", "r²SCAN single point with band energies, 2 runs (40 atoms, 24 k-points): 8 s (bands at 22 k-points) and 11 s (bands at 36 k-points) on 16 vCPUs (AMD EPYC).", "Together these used 15 vCPU-minutes."]}}